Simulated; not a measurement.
{"formula": "Ba2Ag2Sn", "space_group": "C2/c", "property": "Mössbauer parameters", "of": {"nucleus": "119Sn"}, "method": {"name": "r²SCAN", "program": "dft", "known_error": "In our tests its isomer shifts missed 27 measured ones by 0.12 mm/s on average, and its splittings were typically a quarter off, and too large for tin(II)."}, "notes": ["The parameters are for atoms at rest. Velocities are for the γ ray of 23.87 keV. The splitting has the sign of eQVzz, for the excited level's tabulated quadrupole moment Q of −132 mb (Stone, IAEA, INDC(NDS)-0833, 2021).", "The isomer shift is against CaSnO₃ or SnO₂, from the density at the nucleus by a straight line that is fitted to the measured shifts of 27 sites. How well it ranks similar crystals hasn't been tested.", "Spin–orbit coupling is left out, which can move the gradients at and beside Sn. In our tests it moved some heavy elements' by next to nothing, and Bi's in Bi₂Se₃ by over half."], "caution": "The crystal's structure or ground state is in some doubt; see the notes after the results.", "values": {"sites": {"Sn": {"isomer_shift_mm_per_s": 1.87, "quadrupole_splitting_mm_per_s": -0.63, "Vzz_1e21_V_per_m2": 7.65, "asymmetry": 0.03, "Vzz_axis": "at 58° to its shortest bond (to Ag)"}}}, "structure": {"cell": {"a": 10.928, "b": 6.345, "c": 9.234, "beta": 104.91}, "sites": [["Ba", "8f", 0.1491, 0.147, 0.1503], ["Ag", "8f", 0.1369, 0.367, 0.4943], ["Sn", "4e", 0, 0.6594, 0.25]], "relaxed_in": "r²SCAN", "starting_structure": "a calculated one from the Alexandria database"}, "ground_state": {"method": "r²SCAN", "program": "dft", "energy_above_hull_meV_per_atom": 25, "magnetic_order": "none"}, "notes_on_the_results": {"notes": ["By Löwdin's projections, Sn's valence shell holds 1.44 s and 3.27 p electrons, of which the p orbital along the axis of Vzz holds 1.06 electrons, and the two across it 1.10 each on average. These counts move charge from anions to cations, so they compare only between sites with like neighbours, and to about 0.03 electron. In our tests an imbalance of under 0.2 electron followed the gradient poorly. In a few test crystals an s electron was worth about +3.6 mm/s of shift, and a p electron −0.4.", "The remaining notes are on the crystal's structure and ground state.", "The ground state's bands, in r²SCAN, touch or overlap only slightly, and that functional can close a real gap."]}, "run_times": {"this_property": ["r²SCAN single point with electric field gradients, 2 runs (10 atoms): 21 s (600 k-points) and 40 s (1,352 k-points) on 16 vCPUs (AMD EPYC).", "r²SCAN single point (10 atoms, 300 k-points): 18 s on 16 vCPUs (AMD EPYC).", "Together these used 21 vCPU-minutes."]}}